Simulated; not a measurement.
{"formula": "C12H6N4", "space_group": "P2_1/c", "property": "spin–orbit splittings at the band edges", "method": {"name": "r²SCAN with spin–orbit coupling", "program": "dft", "known_error": "In our tests on 11 semiconductors with no atom heavier than tellurium, r²SCAN's split-off energies were typically 5% under the measured ones (in Carrier and Wei, arXiv:cond-mat/0403409), while its gaps are usually too narrow, and its spin splittings have had only one test against measurement (Sakano et al., arXiv:1205.3005)."}, "notes": ["The bands, and so the gap, were made self-consistent with spin–orbit coupling, with no atom moved.", "The crystal has an inversion, which with time reversal keeps every level twofold, so no band's spins are split.", "Coordinates of k are in the reciprocal axes of the conventional cell.", "The remaining notes are on the crystal's structure and ground state.", "In a crystal of molecules, the gap in r²SCAN+rVV10 was typically 35 to 45% narrower than by G₀W₀ in our tests."], "values": {"r²SCAN_gap_without_the_coupling_eV": 3.42, "r²SCAN_gap_with_the_coupling_eV": 3.42, "valence_top_at": "Γ", "conduction_bottom_at": "near k = (0.48, 0.01, 0.39)", "valence_spin_splitting_meV": 0, "valence_spin_splitting_coefficient_α_eV_Å": 0, "conduction_spin_splitting_meV": 0, "conduction_spin_splitting_coefficient_α_eV_Å": 0}, "structure": {"cell": {"a": 3.654, "b": 9.937, "c": 12.688, "beta": 92.35}, "sites": [["C", "4e", 0.0287, 0.0584, 0.465], ["C", "4e", 0.0091, 0.7047, 0.5715], ["C", "4e", 0.059, 0.6888, 0.0032], ["C", "4e", 0.1312, 0.2303, 0.8305], ["C", "4e", 0.2161, 0.1365, 0.307], ["C", "4e", 0.3746, 0.1049, 0.2085], ["H", "4e", 0.0804, 0.6035, 0.5486], ["H", "4e", 0.1754, 0.1508, 0.7739], ["H", "4e", 0.169, 0.7049, 0.9265], ["N", "4e", 0.1661, 0.032, 0.3712], ["N", "4e", 0.5107, 0.0806, 0.13]], "relaxed_in": "r²SCAN+rVV10", "starting_structure": "a measured one from the Crystallography Open Database"}, "ground_state": {"method": "r²SCAN+rVV10", "program": "dft", "energy_above_hull_meV_per_atom": 298, "magnetic_order": "none"}, "notes_on_the_results": {"notes": ["Without the coupling, neither edge is a threefold level that lies clear of the other bands, so no split-off energy is given.", "The remaining notes are on the crystal's structure and ground state.", "Its volume ends 7% smaller than in the measured structure from which it began. The calculation leaves out thermal and zero-point expansion."]}, "run_times": {"this_property": ["r²SCAN single point (44 atoms, 24 k-points): 19 s on 4 vCPUs (Intel Xeon).", "r²SCAN single point (44 atoms, 80 k-points): 13 s on 16 vCPUs (Intel Xeon).", "r²SCAN single point with band energies, 3 runs (44 atoms, 24 k-points): from 11 s (bands at 20 k-points) to 23 s (bands at 30 k-points) on 16 vCPUs (Intel Xeon), summing to 52 s.", "r²SCAN+SOC single point with band energies (44 atoms, 24 k-points, with a search for the band edges over many further k-points): 23 s on 16 vCPUs (Intel Xeon).", "Together these used 25 vCPU-minutes."]}}